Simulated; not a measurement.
{"formula": "Cu2AuF6", "space_group": "C2/c", "property": "relaxed structure and formation energy", "method": {"name": "r²SCAN+U (U = 3 eV on Cu)", "program": "dft", "known_error": "On oxides, oxysalts and halides of mono- and divalent Cu in our tests, each left out of the fit of its elements' energies, it missed measured formation enthalpies by 0.02 eV per atom on average. Its competing phases and elements may have used any of our builds. Put on one zero, their energies agreed within 0.13 meV per atom in nine of ten, but about one magnetic run in fifty ended in another state."}, "notes": ["A learned potential took the relaxation's first steps, and DFT finished it. No distortion of lower symmetry was looked for, except any that an order of spins or orbitals brings, so the crystal may be unstable against one.", "The values with spin–orbit coupling rest on a further run, with no atom moved and the spins started along c. All the others leave it out.", "The hull is built from a list of measured and predicted phases of these elements, in the same method. Most of those were relaxed by a learned potential and then loosely by DFT, which in a few left the potential's cell as it was.", "The energies of the metals with a U, and of O₂, F₂ and Cl₂, each have a shift that is fitted to measured formation enthalpies.", "A label such as F1 counts that element's sites, in the structure's order.", "The formation energy is relative to Cu's fitted energy, fcc Au and F₂'s fitted energy.", "Our list of phases has no other structure of this formula, so none was compared.", "Its gap is called direct or indirect in the zone of the magnetic cell, which is twice as large as the crystal's primitive cell and folds its bands.", "With spin–orbit coupling a gap in r²SCAN+U is usually too narrow, so it needn't be nearer the real one than the gap without.", "r²SCAN+U can choose the wrong magnetic order, or give one to a crystal that really has none.", "Where Cu is beyond divalent, the gap and the moments can be false: r²SCAN with a U gave both to LaCuO₃, whose films are paramagnetic metals (Wang et al., arXiv:2504.07369, 2025)."], "caution": "Some of these results are doubtful; see the notes after them.", "values": {"formation_energy_eV_per_atom": -1.487, "energy_above_hull_meV_per_atom": 123, "band_gap_eV": 1.24, "gap_is_direct": true, "least_direct_gap_eV": 1.24, "density_g_per_cm3": 5.46, "volume_Å3_per_atom": 14.8, "magnetic_order": "antiferromagnetic", "kind_of_order_is_decided_in_this_method": true, "net_moment_μB_per_formula_unit": 0.0, "formation_energy_with_spin_orbit_eV_per_atom": -1.489, "band_gap_with_spin_orbit_eV": 1.1, "dimensions_of_bonding": 3, "is_polar": false, "nearest_neighbours_Å": {"Cu–F": 1.86, "Au–F": 2.08}, "neighbours": {"Cu": "6 F (4 at 1.86 to 1.98 and 2 at 2.38 to 2.41 Å) [CuF₆ octahedron, uneven bonds, angles 78 to 97°]", "Au": "4 F at 2.08 Å [AuF₄ square, angles 86 to 93°]", "F1": "1 Cu at 1.86 Å and 1 Au at 2.08 Å (Cu–F–Au 141°)", "F2": "1 Cu at 1.87 Å and 1 Au at 2.08 Å (Cu–F–Au 122°)", "F3": "4 Cu (2 at 1.97 to 1.98 and 2 at 2.38 to 2.41 Å, the nearest two 102° apart)"}, "shortest_distances_of_other_pairs_Å": {"Cu–Cu": 3.06, "Cu–Au": 3.47}, "lowest_mixture_of_other_formulas": [{"formula": "CuAuF5", "space_group": "P-1", "share_of_atoms": 0.518, "formation_energy_eV_per_atom": -1.494, "structure_is_from": "the Materials Project"}, {"formula": "CuF2", "space_group": "P2_1/c", "share_of_atoms": 0.444, "formation_energy_eV_per_atom": -1.878, "structure_is_from": "the Materials Project"}, {"formula": "Au", "share_of_atoms": 0.037}], "energy_above_that_mixture_meV_per_atom": 123}, "structure": {"cell": {"a": 7.752, "b": 14.477, "c": 4.748, "beta": 90.43}, "sites": [["Cu", "8f", 0.134, 0.0777, 0.5001], ["Au", "4e", 0, 0.3108, 0.25], ["F", "8f", 0.1033, 0.2055, 0.4971], ["F", "8f", 0.1256, 0.4131, 0.4818], ["F", "8f", 0.1188, 0.0581, 1.0039]], "relaxed_in": "r²SCAN+U (U = 3 eV on Cu)", "before_relaxation": {"source": "a calculated one from the Alexandria database", "space_group": "C2/c", "cell": {"a": 9.565, "b": 14.674, "c": 3.958, "beta": 91.47}, "sites": [["Cu", "8f", 0.1612, 0.081, 0.4876], ["Au", "4e", 0, 0.3085, 0.25], ["F", "8f", 0.116, 0.2101, 0.4858], ["F", "8f", 0.1241, 0.4026, 0.4739], ["F", "8f", 0.1392, 0.0597, 0.987]]}}, "notes_on_the_results": {"notes": ["The crystal's relaxation moved far from the starting structure.", "Through its 6 F, Cu shares edges with 5 Cu, and corners with 2 Cu (Cu–F–Cu 165°) and 2 Au. Through its 4 F, Au shares corners with 4 Cu.", "Occupations of the d shells' natural orbitals, out of 1 for each spin, with U = 3 eV on Cu: Cu, majority 1.00 × 2, 0.99 × 3 and minority 1.00 × 2, 0.99 × 2, 0.26.", "The electrons with a U may settle in several states, and this is the lowest that a search found in this cell.", "Its band edges weren't searched for again with spin–orbit coupling, so its gap with that may be too wide.", "The crystal has moments on Au, which has no U, and in our tests on such compounds the gap in r²SCAN+U was typically a third of HSE06's."]}, "run_times": {"relaxation_and_ground_state": ["The learned potential PET-MAD, first guess at the structure, which DFT may not use (18 atoms): 14 s on 4 vCPUs (AMD EPYC).", "r²SCAN+U single point, 13 runs: from 13 s (18 atoms, 45 k-points, light settings) to 37 s (18 atoms, 45 k-points, spin-polarised, light settings) on 4 vCPUs (AMD EPYC), summing to 5.0 min.", "r²SCAN+U single point, 18 runs (spin-polarised): from 10 s (36 atoms, 20 k-points, light settings) to 37 s (36 atoms, 72 k-points) on 16 vCPUs, summing to 6.2 min.", "r²SCAN+U search for the lowest filling of the orbitals, 2 runs (spin-polarised, light settings): 24 s (36 atoms, 6 k-points) and 72 s (18 atoms, 12 k-points) on 4 vCPUs (AMD EPYC).", "r²SCAN+U relaxation, 2 runs (18 atoms, spin-polarised): 11 s (45 k-points, 2 steps) and 80 s (160 k-points, 16 steps) on 16 vCPUs (AMD EPYC).", "r²SCAN+U single point, 3 runs (18 atoms, 45 k-points, spin-polarised, light settings): 49 to 56 s each on 4 vCPUs (AMD EPYC), summing to 2.7 min.", "r²SCAN+U single point, 5 runs (spin-polarised, light settings): from 23 s (36 atoms, 20 k-points) to 32 s (18 atoms, 45 k-points) on 16 vCPUs (AMD EPYC), summing to 2.2 min.", "r²SCAN+U single point with band energies, 3 runs (36 atoms, spin-polarised): from 16 s (12 k-points, bands at 10 k-points) to 53 s (72 k-points, bands at 40 k-points) on 16 vCPUs, summing to 98 s.", "r²SCAN+U+SOC single point with band energies (36 atoms, 12 k-points, bands at 10 k-points): 62 s on 16 vCPUs (AMD EPYC).", "Together these used 4.0 vCPU-hours."]}}